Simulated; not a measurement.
{"formula": "Au6InGe2", "space_group": "C2/m", "property": "electric field gradients and quadrupole couplings", "method": {"name": "r²SCAN", "program": "dft", "known_error": "These runs use's own PAW data, which differ from the ground state's."}, "notes": ["The gradients are for atoms at rest. Vzz is the tensor's principal value of largest size. A coupling is the size of eQVzz/h, for the isotope's tabulated quadrupole moment Q (Stone, IAEA, INDC(NDS)-0833, 2021). A site's number counts its element's sites in the structure's order.", "Spin–orbit coupling is left out, which can move the gradients at and beside Au and In. In our tests it moved some heavy elements' by next to nothing, and Bi's in Bi₂Se₃ by over half."], "caution": "Some of these results are doubtful; see the notes after them.", "structure": {"cell": {"a": 10.503, "b": 3.84, "c": 9.368, "beta": 109.52}, "sites": [["Au", "4i", 0.0444, 0, 0.6861], ["Au", "4i", 0.2577, 0, 0.3095], ["Au", "4i", 0.2997, 0, 0.9268], ["In", "2a", 0, 0, 0], ["Ge", "4i", 0.3727, 0, 0.6004]], "relaxed_in": "r²SCAN", "starting_structure": "a calculated one from the Alexandria database"}, "values": {"sites": {"Au1": {"Vzz_1e21_V_per_m2": 15.1, "asymmetry": 0.49, "Vzz_axis": "along c", "isotope": "197Au", "quadrupole_coupling_size_MHz": 199, "highest_NQR_line_MHz": 103}, "Au2": {"Vzz_1e21_V_per_m2": 7.22, "asymmetry": 0.28, "Vzz_axis": "at 73° to its shortest bond (to Ge)", "isotope": "197Au", "quadrupole_coupling_size_MHz": 95.5, "highest_NQR_line_MHz": 48.4}, "Au3": {"Vzz_1e21_V_per_m2": 4.22, "asymmetry": 0.91, "Vzz_axis": "along a", "isotope": "197Au", "quadrupole_coupling_size_MHz": 55.8, "highest_NQR_line_MHz": 31.5}, "In": {"Vzz_1e21_V_per_m2": 18.5, "asymmetry": 0.1, "isotope": "115In", "quadrupole_coupling_size_MHz": 346, "highest_NQR_line_MHz": 57.7}, "Ge": {"Vzz_1e21_V_per_m2": 4.15, "asymmetry": 0.03, "isotope": "73Ge", "quadrupole_coupling_size_MHz": 19.7, "highest_NQR_line_MHz": 3.28}}}, "ground_state": {"method": "r²SCAN", "program": "dft", "energy_above_hull_meV_per_atom": 77, "magnetic_order": "none"}, "notes_on_the_results": {"notes": ["By Löwdin's projections in the DFT code, Au1's d orbitals hold 9.66 electrons, and dxy + dx²−y² − (dxz + dyz)/2 − dz² is −0.09, with z along the axis of Vzz; Au2's d orbitals hold 9.60 electrons, and dxy + dx²−y² − (dxz + dyz)/2 − dz² is −0.04, with z along the axis of Vzz; Au3's d orbitals hold 9.71 electrons, and dxy + dx²−y² − (dxz + dyz)/2 − dz² is +0.01, with z along the axis of Vzz. These counts move charge from anions to cations, so they compare only between sites with like neighbours, and to about 0.03 electron. A positive imbalance makes Vzz more positive, but uneven p orbitals, which aren't counted, often outweigh it.", "The gradient at Au1, Au2 and Au3 is less sure than the known error says. Those of linear gold(I) were 11 to 38% too small, and those of square-planar gold(III) up to 1.9 mm/s off, most of all where the measured one is near zero.", "At In and Ge, a coarser mesh of k-points may change the gradient by up to a quarter, or by 0.04 × 10²¹ V/m² where it is small.", "Where the asymmetry is near 1, Vzz's sign and axis say little.", "The remaining notes are on the crystal's structure and ground state.", "The crystal's relaxation moved far from the starting structure."]}, "run_times": {"this_property": ["r²SCAN single point with electric field gradients (9 atoms, 2,304 k-points): 77 s on 16 vCPUs (Intel Xeon).", "r²SCAN single point with electric field gradients on a coarser k-mesh as a check (9 atoms, 1,152 k-points): 88 s on 4 vCPUs (Intel Xeon).", "r²SCAN single point (9 atoms, 540 k-points): 24 s on 16 vCPUs (Intel Xeon).", "Together these used 33 vCPU-minutes."]}}